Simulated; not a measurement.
{"formula": "(NH4)2SnCl6", "space_group": "Fm-3m", "property": "Mössbauer parameters", "of": {"nucleus": "119Sn"}, "method": {"name": "r²SCAN+rVV10", "program": "dft", "known_error": "In our tests its isomer shifts missed 27 measured ones by 0.12 mm/s on average, and its splittings were typically a quarter off, and too large for tin(II)."}, "notes": ["The parameters are for atoms at rest. Velocities are for the γ ray of 23.87 keV.", "The isomer shift is against CaSnO₃ or SnO₂, from the density at the nucleus by a straight line that is fitted to the measured shifts of 27 sites. How well it ranks similar crystals hasn't been tested.", "The values leave out spin–orbit coupling.", "The remaining notes are on the crystal's structure and ground state.", "In a crystal of molecules, the gap in r²SCAN+rVV10 was typically 35 to 45% narrower than by G₀W₀ in our tests."], "values": {"sites": {"Sn": {"isomer_shift_mm_per_s": 0.66, "quadrupole_splitting_mm_per_s": 0}}}, "structure": {"cell": {"a": 10.051}, "sites": [["N", "8c", 0.25, 0.25, 0.25], ["H", "32f", 0.1912, 0.1912, 0.1912], ["Sn", "4a", 0, 0, 0], ["Cl", "24e", 0.2428, 0, 0]], "relaxed_in": "r²SCAN+rVV10", "starting_structure": "a calculated one from the Materials Project"}, "ground_state": {"method": "r²SCAN+rVV10", "program": "dft", "energy_above_hull_meV_per_atom": 15, "magnetic_order": "none"}, "notes_on_the_results": {"notes": ["By Löwdin's projections, Sn's valence shell holds 1.06 s and 1.83 p electrons. These counts move charge from anions to cations, so they compare only between sites with like neighbours, and to about 0.03 electron. In a few test crystals an s electron was worth about +3.6 mm/s of shift, and a p electron −0.4.", "The remaining notes are on the crystal's structure and ground state.", "The crystal lies 15 meV per atom above another structure of this formula, a measured one (COD 9013381) in space group Fm-3m too but with its atoms arranged differently."]}, "run_times": {"this_property": ["r²SCAN+rVV10 single point with electric field gradients (17 atoms, 6×6×6 k-mesh): 11 s on 4 vCPUs (Intel Xeon).", "r²SCAN+rVV10 single point (17 atoms, 6×6×6 k-mesh): 12 s on 4 vCPUs (Intel Xeon).", "Together these used 92 vCPU-seconds."]}}